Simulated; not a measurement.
{"formula": "Ca5Au2Ge2", "space_group": "Cmce", "property": "plasma frequency and Fermi velocity", "method": {"name": "r²SCAN", "program": "The DFT code and BoltzTraP2 26.3.1", "known_error": "In our tests on 28 metals, its plasma frequencies missed the measured ones by 13% in the median and were mostly too high, most of all in the magnets Fe and FeSn, at 1.7 and 2.6 times the measured."}, "notes": ["BoltzTraP2 interpolated the bands from 3960 irreducible k-points. The sums over the Fermi surface are at 300 K, without spin–orbit coupling. The plasma frequency is Drude's, unscreened. All electrons are taken to have one mean free path λ, which isn't calculated. Correlations that make electrons heavier are left out."], "structure": {"cell": {"a": 15.595, "b": 7.751, "c": 7.795}, "sites": [["Ca", "4a", 0, 0, 0], ["Ca", "16g", 0.1364, 0.1756, 0.3284], ["Au", "8d", 0.2072, 0, 0], ["Ge", "8f", 0, 0.1176, 0.618]], "relaxed_in": "r²SCAN", "starting_structure": "a calculated one from the Alexandria database"}, "values": {"plasma_frequency_eV": 1.82, "rms_fermi_velocity_1e5_m_per_s": 2.6, "resistivity_times_mean_free_path_1e-16_ohm_m2": 41.5, "lowest_plasma_frequency_eV": 1.79, "highest_plasma_frequency_eV": 1.85, "resistivity_times_mean_free_path_along_best_axis_1e-16_ohm_m2": 39.9, "resistivity_times_mean_free_path_along_worst_axis_1e-16_ohm_m2": 44.6}, "ground_state": {"method": "r²SCAN", "program": "dft", "energy_above_hull_meV_per_atom": 57, "magnetic_order": "none"}, "notes_on_the_results": {"notes": ["The plasma frequency is 1.85 eV along c, 1.82 along a and 1.79 along b, with a root mean square of 1.82. On their own k-mesh, these sums have 0.49 states per eV and atom at the Fermi level.", "The resistivity times λ is 39.9 × 10⁻¹⁶ Ω m² along a, 40.4 along c and 44.6 along b, with a harmonic mean of 41.5."]}, "run_times": {"this_property": ["r²SCAN single point with band energies, 15 runs (18 atoms, 90 k-points): from 18 s (bands at 36 k-points) to 4.0 min (bands at 990 k-points) on 16 vCPUs (Intel Xeon), summing to 28 min.", "BoltzTraP2, band interpolation and Boltzmann transport, 5 runs (18 atoms, 8 bands): from 2 s (36 irreducible k-points) to 9 s (1,385 irreducible k-points) on 4 vCPUs (AMD EPYC), summing to 19 s.", "BoltzTraP2, band interpolation and Boltzmann transport (18 atoms, 8 bands, 3,960 irreducible k-points): 42 s on 32 vCPUs (AMD EPYC).", "Together these used 7.8 vCPU-hours."]}}